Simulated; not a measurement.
{"formula": "KNaS", "space_group": "Pnma", "property": "orbital make-up of the electronic states", "method": {"name": "r²SCAN, with Löwdin's projections of the states", "program": "our DFT code", "known_error": "In our tests on 61 crystals, our DFT code and VASP agreed within 0.05 eV on a centre and 1 point on a share nine times in ten, but another choice of orbitals often changes a share by 10 to 60% of itself, and typically moves a centre by 0.1 eV, or by 0.3 for an early metal's d and 0.7 for a metal's p."}, "notes": ["Our DFT code projects the states on free atoms' orbitals, made orthogonal by Löwdin's method, and our own script averages over energy, so counts and shares are approximate.", "A shell's centre is the mean energy of the middle 80% of its filled states, over all its element's atoms, and its marks are the means around their 10% and 90% points. Its count includes its share of the bonds, so a formally empty shell has one too.", "Energies are from the valence-band top, and states are counted down to −17 eV. A shell may have gaps between its marks, so its centre is a mean and needn't be a level. Weight in a distant band can pull a mark far out, and the centre too.", "The shares of the highest filled and the lowest empty state are means over any states that are degenerate with them. Those within 0.3 eV can differ, since a flatter band nearby can outweigh that state.", "The remaining notes are on the crystal's structure and ground state.", "The gap in r²SCAN is typically 20 to 30% too narrow, by our tests."], "caution": "Some of these results are doubtful; see the notes after them.", "structure": {"cell": {"a": 7.783, "b": 4.632, "c": 8.297}, "sites": [["K", "4c", 0.0121, 0.25, 0.1845], ["Na", "4c", 0.146, 0.25, 0.5757], ["S", "4c", 0.282, 0.25, 0.8953]], "relaxed_in": "r²SCAN", "starting_structure": "a calculated one from the Materials Project"}, "values": {"filled_shells": {"K 3p": {"electrons_per_atom": 6.0, "centre_eV": -13.19, "lower_mark_eV": -13.3, "upper_mark_eV": -13.1}, "S 3p": {"electrons_per_atom": 5.4, "centre_eV": -0.61, "lower_mark_eV": -1.3, "upper_mark_eV": -0.2}}, "shares_within_0.3_eV_of_the_valence_band_top_percent": {"S 3p": 97, "the rest": 3}, "shares_within_0.3_eV_of_the_conduction_band_bottom_percent": {"S 3p": 4, "the rest": 96}, "shares_of_the_highest_filled_state_percent": {"S 3p": 98, "the rest": 2}, "shares_of_the_lowest_empty_state_percent": {"the rest": 100}}, "ground_state": {"method": "r²SCAN", "program": "our DFT code", "energy_above_hull_meV_per_atom": 0, "magnetic_order": "none"}, "notes_on_the_results": {"notes": ["The highest energy at which K 3p holds most of the states is −13.06 eV, and the next band begins 2.50 eV above that.", "The rest of the states lies in shells that aren't named, such as most elements' outer s, or in no orbital, as between the atoms. At the conduction-band bottom it is so large that the named shells are a poor description. Most metals' empty p shells aren't projected on, so their neighbours' counts and shares take in part of that weight."]}, "run_times": {"this_property": ["Our DFT code, r²SCAN single point with density of states (12 atoms, 72 k-points, 588-point k-mesh for the density of states): 14 s on 16 vCPUs (AMD EPYC)."]}}